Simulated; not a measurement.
{"film": "amorphous In–Ga–Zn oxide (In:Ga:Zn = 1:1:2)", "defect": "one H in an oxygen vacancy", "method": "Plane-wave PAW DFT in VASP 6.6.1, with the potentials In_d, Ga_d_GW, Zn, O and H, at 450 eV, in a periodic amorphous cell of about 72 metal atoms, made self-consistent at the one k-point (¼, ¼, ¼). Each run begins with a rough one in PBEsol, which in a charged cell gives a BRMIX warning, as it starts from neutral atoms. Every run is a single point at a structure that r²SCAN relaxed in our DFT code, in a cell that a learned potential had quenched. A defect's structure is a minimum from a search about one site. It needn't be the lowest there, nor its charge the stable one. The cell has one defect for about 100 O, and a uniform background cancels any charge. Its O are matched to the perfect film's by the least movement, which also names any vacant site, and a distance from the defect is from the nearest of that site and its H. r²SCAN and LAK are meta-GGAs, and HSE06 is a screened hybrid. A quadrupole coupling, as NMR sees it, is C_Q = eQV_zz/h, where V_zz is the largest principal value in size of the electric field gradient at the nucleus, with the atoms at rest and no spin. η is that tensor's asymmetry, from 0 to 1, and near 1 the sign of C_Q means little. Q is 2.85783 for ²H, −25.58 for ¹⁷O, 772 for ¹¹⁵In, 107 for ⁷¹Ga and 122 for ⁶⁷Zn, in mb (Pyykkö, Mol. Phys. 116, 1328, 2018), the last good to 8%. The cores are frozen, so their polarisation is left out. The atoms described are any H, any hydroxyl's O, the nearest metal to any H on metal and, where electrons are trapped, the nearby metal or pair of metals whose spheres gain most s electrons in r²SCAN. Beside an H, those must also match the metals that hold the electrons in our DFT code. If that leaves no O or no metal, the most changed one is added, which is that within 4 Å whose 1s level the defect moves most, up or down. In, Ga and Zn count as bonded to O within 2.65, 2.35 and 2.5 Å, and to H within 2.45, 2.2 and 2.25, and H to O within 1.3.", "film's_making": "The film is modelled by 8 cubic, periodic and stoichiometric cells of 162 atoms, with no surface and no hydrogen of their own. A learned potential cooled each from a melt, at 30 K/ps from 1,900 to 700 K, at no pressure. Most compositions were cooled more slowly, but those like this one then tend to crystallise. r²SCAN relaxed the cells to zero pressure, though a cube keeps a shear stress of about 1 GPa, and aged them: it put a vacancy (neutral, and +2) or a proton at each O, or a hydride beside each metal atom, relaxed, undid that and relaxed again, and kept any form that was over 0.04 eV lower with no O–O or metal–metal bond. A wider search can still find lower ones. A sputtered or ALD film isn't made so, and its structure may differ.", "known_errors": "Against PySCF's r²SCAN with all electrons in 11 small molecules, the gradients at In, Ga and Zn were on average 10 to 12% too small with the usual potentials, and 2 to 4% with semicore ones, which free the next s and p shells. With either they were about 4% too small at O, and 3% too large at H. In four cells of amorphous InGaZnO₄, semicore potentials raised In's by 10%, Ga's by 9% and Zn's by 4%. No value here is corrected for that. In five defects' cells with the usual potentials, a cutoff of 600 eV or four k-points moved an element's in r²SCAN by under 1% on average. No larger cell was tried, and no second code has repeated a film.", "lab_check": "Against seven measured couplings of Zn, Ga and O in crystalline oxides and hydroxides, r²SCAN's median miss was 20%, which misses our bar of 15%, LAK's 20% and HSE06's 18%. r²SCAN's were 20 to 26% too small at three Ga, 43% at the one Zn, and up to 17% too large at three O. With semicore potentials, which we tried afterwards, its median miss was 18%. We found none at In or H, or in a film.", "series": "Quadrupole couplings: single H atoms in oxygen vacancies in amorphous In–Ga–Zn oxide (In:Ga:Zn = 1:1:2)", "cell": {"name": "cell 6, site 116", "atoms_with_no_defect": "In18 Ga18 Zn36 O90", "side_Å": 12.8, "film's_density_g/cm³": 5.67}, "charge": "−1", "hydrogen_is": "H on metal", "metals_about_the_vacant_site_in_the_perfect_film": "InZn3", "atoms_within_4_Å_of_the_defect_or_described_below,_by_their_numbers_in_this_cell,_xyz_in_Å": "the vacant site: -1.07 -0.06 0.56; H 161: 0.00 0.00 0.00; Zn 65: -0.22 1.48 -0.69; Zn 38: 0.02 -1.01 1.47; In 6: -2.25 -1.34 0.13; Zn 62: -2.19 1.20 2.41; O 118: -3.12 0.42 -0.81; O 115: 1.59 0.04 2.03; O 82: -1.35 2.43 1.12; O 86: -0.97 0.02 3.28; O 127: -0.42 0.58 -2.63; O 135: 1.68 2.11 -0.66; Zn 55: 2.60 0.92 0.71; O 153: -1.33 -2.27 -1.62; Zn 47: -0.14 -1.27 -2.82; O 154: 0.24 -2.81 2.03; Zn 67: -4.11 1.71 0.34; O 133: -1.40 2.88 -1.64; Ga 24: 0.82 0.67 3.55; O 142: -4.39 -1.34 1.41; In 15: -2.43 1.09 -2.70; O 91: -4.07 1.47 2.26; O 113: 1.44 -2.40 -2.73", "about_this_form": ["In r²SCAN this form's highest filled level lies over the conduction edge or within 0.3 eV of it, so in a larger cell the band may take its electrons.", "Its H is bonded as at charge +1, and metals nearby trap the two further electrons. Except in Ga-rich films with no In, such forms nearly always lie over their site's form at +1 in HSE06, even with the Fermi level at the conduction edge."], "nuclei": [{"nucleus": "²H of atom 161", "is": "an H on metal", "neighbours_(and_how_many_O_each_metal_has)": "Zn at 1.64 Å (4 O), Zn at 1.79 Å (3 O); nearest O at 2.58 and 2.73 Å", "C_Q_MHz": {"r²SCAN": 0.069, "LAK": 0.071, "HSE06": 0.072}, "η": {"r²SCAN": 0.06, "LAK": 0.06, "HSE06": 0.06}}, {"nucleus": "¹⁷O of atom 86", "is": "the most changed O within 4 Å", "neighbours_(and_how_many_O_each_metal_has)": "Zn at 1.91 Å (3 O), Ga at 1.92 Å (4 O), In at 2.22 Å (6 O), Zn at 2.30 Å (3 O)", "from_the_defect_Å": 2.72, "in_the_perfect_film": "Ga at 1.90 Å (4 O), Zn at 1.97 Å (4 O), In at 2.17 Å (6 O), Zn at 2.30 Å (4 O)", "moved_from_there_Å": 0.09, "in_the_perfect_film_in_r²SCAN": {"C_Q_MHz": 4.06, "η": 0.6}, "C_Q_MHz": {"r²SCAN": 3.38, "LAK": 3.23, "HSE06": 3.59}, "η": {"r²SCAN": 0.38, "LAK": 0.39, "HSE06": 0.37}}, {"nucleus": "⁶⁷Zn of atom 65", "is": "the nearest metal to an H on metal", "neighbours": "O at 2.00, 2.07, 2.15 and 2.34 Å; H at 1.64 Å; nearest metal In at 3.02 Å", "from_the_defect_Å": 1.64, "in_the_perfect_film": "O at 2.01, 2.04, 2.14, 2.14 and 2.18 Å; nearest metal Zn at 3.06 Å", "moved_from_there_Å": 0.21, "in_the_perfect_film_in_r²SCAN": {"C_Q_MHz": -9.7, "η": 0.73}, "C_Q_MHz": {"r²SCAN": -18.1, "LAK": -18.7, "HSE06": -19.5}, "η": {"r²SCAN": 0.38, "LAK": 0.39, "HSE06": 0.38}}, {"nucleus": "¹¹⁵In of atom 6", "is": "a metal with a share of the trapped electrons", "neighbours": "O at 2.17, 2.18, 2.50 and 2.53 Å; nearest metal Zn at 2.66 Å", "from_the_defect_Å": 1.79, "in_the_perfect_film": "O at 2.07, 2.08, 2.12, 2.12 and 2.26 Å; nearest metal Zn at 2.91 Å", "moved_from_there_Å": 0.42, "s_electrons_gained_in_r²SCAN": 0.27, "in_the_perfect_film_in_r²SCAN": {"C_Q_MHz": 221, "η": 0.31}, "C_Q_MHz": {"r²SCAN": 258, "LAK": -266, "HSE06": 276}, "η": {"r²SCAN": 0.92, "LAK": 0.99, "HSE06": 0.97}}], "other_atoms_within_4_Å": {"columns": "the atom (and its neighbours), its distance from the defect in Å, C_Q in MHz in the perfect film in r²SCAN, the same here in r²SCAN, LAK and HSE06, and η here in r²SCAN", "rows": ["Zn 38 (3 O and 1 H, was 4 O) 1.71 42.0 29.6 30.4 31.2 0.61", "Zn 62 (3 O, was 4 O) 2.51 25.9 47.6 48.5 47.9 0.38", "O 118 (In2Zn2) 2.52 2.05 2.80 2.60 2.98 0.38", "O 115 (GaZn2) 2.58 4.81 4.83 4.47 4.95 0.67", "O 82 (Zn4) 2.58 -1.88 2.22 2.07 2.32 0.40", "O 127 (InZn3) 2.72 -1.23 -1.62 -1.55 -1.76 0.57", "O 135 (In2Zn2) 2.78 -3.50 -2.91 -2.75 -3.03 0.73", "Zn 55 (4 O) 2.85 25.9 26.3 26.8 26.7 0.72", "O 153 (In2Zn2) 3.09 -3.23 -2.71 -2.55 -2.93 0.73", "Zn 47 (4 O) 3.10 -26.3 -21.0 -21.2 -21.8 0.67", "O 154 (InZn2) 3.38 4.94 4.65 4.25 4.83 0.54", "Zn 67 (4 O) 3.53 -18.4 -14.8 -15.2 -15.8 0.45", "O 133 (InGaZn2) 3.60 2.43 -2.08 -1.95 -2.23 0.82", "Ga 24 (4 O) 3.61 -13.0 -16.6 -16.4 -17.2 0.68", "O 142 (In2GaZn, was In2Ga) 3.66 5.83 4.56 4.37 4.91 0.73", "In 15 (6 O) 3.72 -267 -328 -325 -343 0.84", "O 91 (InZn3) 3.78 2.84 3.00 2.89 3.02 0.28", "O 113 (InZn3, was In2Zn2) 3.91 -2.28 -2.29 -2.06 -2.47 0.24"]}, "run_times": ["r²SCAN ground state, with core levels and field gradients, in VASP, 2 runs (162 atoms): 575 to 591 s each on 16 vCPUs (AMD EPYC).", "LAK ground state, with core levels and field gradients, in VASP (162 atoms): 678 s on 16 vCPUs (AMD EPYC).", "HSE06 ground state, with core levels and field gradients, in VASP (162 atoms): 2,968 s on 16 vCPUs (AMD EPYC)."]}